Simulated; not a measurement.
{"formula": "WSb2O6", "space_group": "P-1", "property": "point defect", "of": {"defect": "Sn on Sb's site", "site": ["Sb", "2i", 0.3787, 0.9235, 0.3335]}, "method": {"name": "r²SCAN supercell at one k-point, searched from several starting structures in PBEsol, relaxed in VASP, given its energies by single points in our DFT code, corrected for its size, and set against HSE06's band edges", "program": "VASP 6.6.1 for the supercells' structures, with our DFT code for their energies, our DFT code for the band edges and the permittivity, and pydefect 0.10.1 for the correction", "known_error": "Twenty donors' levels were 0.15 eV from measured ones on average, but the seven deeper than 0.1 eV were 0.4 off and the worst 1.4; formation energies were 0.5 eV off for Schottky and Frenkel pairs, nearly all in halides, and a like calculation of neutral oxygen vacancies was 0.8 eV off. All those tests but the oxygen vacancies' had VASP's energies for the supercells, and not our DFT code's. The cells weren't relaxed again in our DFT code, which would usually change the energies only slightly. A capture's relaxation and emission peak are more sensitive to that."}, "notes": ["O₂ is taken as no richer than at 1000 K and 1 bar, and all else is at 0 K.", "The remaining notes are on the crystal's structure and ground state.", "The gap in r²SCAN is typically 20 to 30% too narrow, by our tests."], "caution": "Some of these results are doubtful; see the notes after them.", "values": {"host_band_gap_eV": 2.44, "stable_charges": [1, 0, -1], "transition_levels": [{"charges": "+1/0", "above_valence_band_eV": 1.21, "below_conduction_band_eV": 1.23}, {"charges": "0/-1", "above_valence_band_eV": 1.23, "below_conduction_band_eV": 1.22}], "formation_energy_with_fermi_level_at_valence_band_top_eV": {"+1": 0.38, "0": 1.59, "-1": 2.81}, "formation_energy_with_fermi_level_in_mid_gap_eV": 1.59, "growth_for_these_energies": {"favours_the_defect": "most", "chemical_potentials_from_elements_at_0_K_eV": {"Sn": -0.79, "Sb": 0.0}, "in_equilibrium_with": ["elemental Sb", "solid SnO₂ from the Materials Project", "solid W₉O₂₆ (structure by analogy)"]}, "unpaired_electrons": {"+1": 0, "0": 1, "-1": 0}, "capture_of_a_carrier": {"charge_before": -1, "captures": "hole", "zero_phonon_line_eV": 1.23, "relaxation_energy_eV": 0.77, "mean_phonon_energy_meV": 50, "huang_rhys_factor": null, "classical_barrier_to_nonradiative_capture_eV": 0.07, "emission_peak_if_radiative_eV": null, "emission_width_at_300_K_eV": null}}, "structure": {"cell": {"a": 7.471, "b": 7.501, "c": 10.252, "alpha": 70.81, "beta": 71.17, "gamma": 83.31}, "sites": [["W", "2i", 0.2277, 0.2714, 0.0107], ["W", "2i", 0.2681, 0.7734, -0.0002], ["Sb", "2i", 0.0683, 0.1255, 0.671], ["Sb", "2i", 0.1279, 0.5683, 0.6682], ["Sb", "2i", 0.3787, 0.9235, 0.3335], ["Sb", "2i", 0.425, 0.374, 0.3319], ["O", "2i", 0.0246, 0.7439, 0.9432], ["O", "2i", 0.0895, 0.7337, 0.1866], ["O", "2i", 0.1241, 0.8023, 0.434], ["O", "2i", 0.1942, 0.3774, 0.5635], ["O", "2i", 0.2424, 0.0895, 0.1852], ["O", "2i", 0.2504, 0.4747, 0.0599], ["O", "2i", 0.2453, 0.0253, 0.9435], ["O", "2i", 0.2659, 0.4031, 0.813], ["O", "2i", 0.3079, 0.1173, 0.4354], ["O", "2i", 0.3833, 0.69, 0.5626], ["O", "2i", 0.4011, 0.7576, 0.8147], ["O", "2i", 0.4749, 0.7541, 0.0577]], "relaxed_in": "r²SCAN", "starting_structure": "a calculated one from the Materials Cloud three-dimensional crystals database, as copied in the data set Massive Atomic Diversity"}, "ground_state": {"method": "r²SCAN", "program": "our DFT code", "energy_above_hull_meV_per_atom": 0, "magnetic_order": "none"}, "notes_on_the_results": {"notes": ["Charges from +1 to −1 were calculated, in a supercell of 72 atoms whose images lie 10.0 Å apart. There, at one mean-value k-point, away from Γ, VASP relaxed ten defect structures with PBEsol, and then, with r²SCAN, the best at each charge that the defect held. A relaxation stops, often at its first step in the second functional, once it is predicted to gain under 4 meV more in the first or 8 meV in the second, and that gain is counted. One that runs out of steps may have up to 50 meV left. The size correction (after Kumagai and Oba) uses a static permittivity of 19 to 76 by axis. Of three sites it is on the one that is lowest at a charge of −1, by 0.02 and 0.03 eV in PBEsol. Its other charges were started only there, and on another site its levels may differ. Of the four sites that Sb has, only three were calculated.", "Aligned by the mean electrostatic potential, HSE06's valence-band top lies 0.42 eV below r²SCAN's, and its conduction-band bottom 0.30 eV above r²SCAN's, whose gap is 1.72 eV with the supercell's settings. These values leave out spin–orbit coupling, which narrows the ground state's gap by 0.02 eV. Unless it is said below, a deep level stays put while those edges move, so its depth changes by that edge's shift.", "The formation energies and levels are from single points in our DFT code with r²SCAN, at the same k-point, on the structures that VASP relaxed: the perfect cell's and the defect's at charges of +1, 0 and −1. The elements' energies are our DFT code's too, as the chemical potentials are. The structures, the spins, the orbitals that decide which states count and the relaxation that follows a capture are VASP's. So are r²SCAN's own gap and band edges above, and the energy by which the perfect crystal traps a carrier, which therefore compares only roughly with the energies here.", "At a charge of −1, it has 4 O at 2.14 to 2.40 Å, where Sb had 4 O at 1.99 to 2.43 Å. At a charge of 0, with one unpaired electron and 47% of the atoms' spin on one Sn, it has 5 O at 2.03 to 2.45 Å, where Sb had 4 O at 1.99 to 2.43 Å. At a charge of +1, it has 5 O at 1.98 to 2.30 Å, where Sb had 4 O at 1.99 to 2.43 Å, and lies 0.3 Å off the site.", "At a charge of −1 the defect can capture a hole from the valence-band top, which frees 1.23 eV. The atoms then move, by 5.2 amu^½ Å in mass-weighted distance, and give 0.77 eV to phonons, so the emission peaks at 0.45 eV. Of that relaxation, 0.27 eV is the correction for the cell's size, mostly for the ions' polarisation beyond it. The motion and its forces are only those within the cell. By the forces that set off that motion, the phonons' mean energy is 50 meV, and so the Huang–Rhys factor is 15. That makes the band 0.46 eV wide at half its height in the cold, and 0.53 eV at 300 K. The two states' parabolas cross 0.07 eV up, which is the classical barrier to capture without light. Any error in HSE06's gap passes into these energies. Stiff modes rule the phonons' mean energy, and far softer ones the atoms' motion, so that Huang–Rhys factor can't be trusted. By these energies so much of what the capture frees goes to phonons that it would hardly give light, so its peak and width are only for information. The hole is taken from its band's edge, though by this method it first traps itself in this crystal, by 0.35 eV, which would lower the zero-phonon line by as much. In our tests in GaN, this method's emission peaks were 0.15 to 0.9 eV too low.", "The charge 0 is stable by only 0.01 eV, which is within this method's error, so it may not be stable at all. Only the nearest neighbours are listed, so longer bonds may be left out. In such a compound of W, HSE06's gap may be too wide as well as too narrow, and the levels' depths err with it. The edges' error also passes into the formation energies of charged states, and of those with a shallow or localised carrier."]}, "run_times": {"this_property": ["Our DFT code, r²SCAN single point (36 atoms, 18 k-points): 23 s on 4 vCPUs (Intel Xeon 6975P-C).", "Our DFT code, HSE06 single point (36 atoms, 18 k-points): 93 s on 32 vCPUs (AMD EPYC).", "Our DFT code, r²SCAN single point with band energies (36 atoms, 45 k-points, bands at 4 k-points): 56 s on 4 vCPUs (Intel Xeon 6975P-C).", "Our DFT code, r²SCAN DFPT Γ-point phonons, permittivity and Born charges with their ground state (36 atoms, 40 k-points, further k-points of its own for the field's response): 6.6 min on 16 vCPUs (AMD EPYC).", "Our DFT code, r²SCAN DFPT Γ-point phonons with their ground state (36 atoms, 140 k-points): 23 min on 16 vCPUs (AMD EPYC).", "pydefect, finite-size charge corrections, 12 runs: 2 to 3 s each on 4 vCPUs, summing to 31 s.", "Our DFT code, r²SCAN single point, 4 runs (72 atoms, 1 k-point): from 48 s (charged cell) to 1.8 min on 4 vCPUs (Intel Xeon), summing to 5.3 min.", "Its runs, timed or not, include those on the perfect crystal, and any on an element, but not those behind its hull of competing phases."]}}